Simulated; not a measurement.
{"material": "amorphous Ge₁₉S₇₅Se₆", "family": "selector and phase-change alloys", "design": {"base": "S", "second": "Ge", "second_percent": 19, "third": "Se", "third_percent": 6, "fourth": null, "fourth_percent": 0}, "nominal_atomic_percent": {"Ge": 19.0, "S": 75.0, "Se": 6.0}, "method": "A learned potential (a NEP) cooled 6 melts of about 100 atoms (starting temperature 1200 K) at 0.7 K/ps, under 0.3 GPa, and another, PET-MAD, annealed them. r²SCAN+rVV10 then relaxed each glass's atoms and volume at 0 K. The melts were cooled under a load, which was chosen to bring six trial glasses near their measured densities. So fast a quench leaves more disorder than a real glass has, and the composition may really crystallise or unmix. VASP then calculated the cells in r²SCAN+rVV10 at one k-point, without spin. A cell counts as relaxed if no force is over 0.15 eV/Å. A learned potential proposes how the ions follow a strain or a field, and directions in which it slides are pinned. That can leave one cell's modulus a fifth too high. The moduli are Voigt's averages, an upper bound. Neighbours are counted within 0.4 Å of the sum of their covalent radii but not across four-membered rings, and their means are over the atoms. The mean bond length averages each kind of bond's median. The formation energy is from the elements' crystals and molecules, whose runs had their own cutoff and k-meshes, with no correction. The electrons' responses are plain r²SCAN's. The spectrum is of independent electrons on a finer mesh, with the empty bands raised by HSE06's shift. Tauc's line is fitted where α is 100,000 to 400,000 per cm. The index is at 1550 nm, from that spectrum alone. The index leaves out the defects' absorption, below the Tauc gap or under 0.25 eV in r²SCAN. A nearly gapless cell's index can be a fifth from the others'.", "check_against_measurements": {"summary": "Against measurements on chalcogenide films and glasses, this method's mean error, and its root-mean-square error in a change, were: density 3% low and 4% (32 cases, and 1 with no value); Young's modulus 14% low and 20% (32 cases); index 7% high and 11% (18 cases); dielectric constant κ 4% high and 24% (8 cases, and 2 with no value); Tauc gap 22% low and 29% (27 cases). Over amorphous materials of all sorts, they were 1% high and 2% for 50 bond lengths, and 1% high and 13% for 53 coordination numbers. Between like materials the Tauc gap did no better than predicting no change. There were too few cases to judge dielectric constant κ. No formation energy or thermal conductivity was compared.", "properties": {"density": {"bar": "met", "least_change_taken_as_resolved": "10%"}, "Young's modulus": {"bar": "missed, with an error in a change of 20%, against a bar of 13% and 44% for predicting no change", "least_change_taken_as_resolved": "22%"}, "refractive index": {"bar": "missed, with an error in a change of 11%, against a bar of 3.5% and 22% for predicting no change", "least_change_taken_as_resolved": "13%"}, "mean bond length": {"bar": "missed, with an error in a change of 2.7% among films, against a bar of 2% and 22% for predicting no change", "least_change_taken_as_resolved": "4%"}, "mean coordination number": {"bar": "missed, with an error in a change of 13% (15% among films), against a bar of 10% and 69% for predicting no change", "least_change_taken_as_resolved": "17%"}}, "failed": {"Tauc gap, between like materials": "an error in a change of 29%, against a bar of 9% and 24% for predicting no change"}}, "remarks": ["Tauc's line is fitted to the cells' mean r²SCAN spectrum of independent electrons, raised by that much, where α is 100,000 to 400,000 cm⁻¹."], "density_g_per_cm3": {"mean": 2.55, "standard_error": 0.039, "cells": 6}, "youngs_modulus_gpa": {"mean": 9.648, "standard_error": 0.768, "cells": 4}, "refractive_index": {"mean": 2.081, "standard_error": 0.031, "cells": 4}, "static_dielectric_constant": {"mean": 5.365, "standard_error": 0.199, "cells": 4}, "tauc_gap_ev": {"mean": 2.366, "standard_error": 0.069, "cells": 4}, "mean_coordination": {"mean": 2.38, "standard_error": 0.0, "cells": 6}, "mean_bond_length_angstrom": {"mean": 2.189, "standard_error": 0.001, "cells": 6}, "formation_energy_ev_per_atom": {"mean": -0.124, "standard_error": 0.002, "cells": 6}, "reuss_lower_bound_on_youngs_modulus_gpa": 7.177, "neighbours": {"Ge": {"S": {"number": 3.702, "median_distance_angstrom": 2.242}, "Se": {"number": 0.298, "median_distance_angstrom": 2.367}}, "S": {"Ge": {"number": 0.938, "median_distance_angstrom": 2.242}, "S": {"number": 0.982, "median_distance_angstrom": 2.054}, "Se": {"number": 0.08, "median_distance_angstrom": 2.217}}, "Se": {"Ge": {"number": 0.944, "median_distance_angstrom": 2.367}, "S": {"number": 1.0, "median_distance_angstrom": 2.217}, "Se": {"number": 0.056, "median_distance_angstrom": 2.343}}}, "spectrum": {"note": "Near and below the gap it includes the defect states that so fast a quench leaves.", "photon_energy_ev": [1.4, 1.9, 2.4, 2.9, 3.4, 3.9, 4.4, 4.9, 5.4], "epsilon_2": [0.0, 0.0, 0.001, 0.451, 1.646, 2.842, 3.744, 4.128, 4.086]}, "notes_on_the_results": {"remarks": ["Cell 4 gave no elastic constants. They came out unstable, which this method's noise can cause.", "Cell 5 gave no elastic constants. They came out unstable, which this method's noise can cause.", "HSE06's highest filled and lowest empty levels at Γ, which may be a defect's, lie 2.67, 2.98, 2.80, 2.52 eV apart in the cells. It puts the six levels on each side of the gap 0.76 eV further apart, on average, than r²SCAN does.", "The cells' own indices are 2.068, 2.003, 2.102, 2.150, and those cells' mean density is 2.525 g/cm³."]}, "run_times": ["melt and quench on a learned NEP in LAMMPS, and an anneal on PET-MAD-S 1.6, 6 runs (100 atoms): 824 to 848 s each on 4 vCPUs (Intel Xeon).", "r²SCAN+rVV10 relaxation in VASP, 6 runs (100 atoms): 386 to 1,359 s each on 16 vCPUs (AMD EPYC, Intel Xeon).", "r²SCAN response to a field in VASP, 4 runs (100 atoms): 1,056 to 2,231 s each on 16 vCPUs (AMD EPYC, Intel Xeon).", "r²SCAN+rVV10 force constants in VASP, 4 runs (100 atoms): 393 to 1,055 s each on 16 vCPUs (AMD EPYC, Intel Xeon).", "r²SCAN+rVV10 elastic constants in VASP, 4 runs (100 atoms): 1,055 to 1,180 s each on 16 vCPUs (AMD EPYC).", "HSE06 levels in VASP, 4 runs (100 atoms): 130 to 198 s each on 16 vCPUs (AMD EPYC, Intel Xeon).", "r²SCAN optical spectrum in VASP, 4 runs (100 atoms): 356 to 1,224 s each on 16 vCPUs (AMD EPYC, Intel Xeon).", "r²SCAN+rVV10 elastic constants in VASP, with no result, 2 runs: 611 to 764 s each on 16 vCPUs (Intel Xeon)."]}